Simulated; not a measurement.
{"formula": "K2TiBr4F2", "space_group": "C2/m", "property": "spin–orbit splittings at the band edges", "method": {"name": "r²SCAN with spin–orbit coupling", "program": "dft", "known_error": "In our tests on 11 semiconductors with no atom heavier than tellurium, r²SCAN's split-off energies were typically 5% under the measured ones (in Carrier and Wei, arXiv:cond-mat/0403409), while its gaps are usually too narrow, and its spin splittings have had only one test against measurement (Sakano et al., arXiv:1205.3005)."}, "notes": ["The bands, and so the gap, were made self-consistent with spin–orbit coupling, with no atom moved.", "The crystal has an inversion, which with time reversal keeps every level twofold, so no band's spins are split.", "Coordinates of k are in the reciprocal axes of the conventional cell.", "The remaining notes are on the crystal's structure and ground state.", "The gap of a halide in r²SCAN+rVV10 is typically 25 to 35% too narrow, by our tests."], "values": {"r²SCAN_gap_without_the_coupling_eV": 1.54, "r²SCAN_gap_with_the_coupling_eV": 1.53, "valence_top_at": "zone-boundary point k = (0, 0, 0.5)", "conduction_bottom_at": "zone-boundary point k = (1, 0, −0.5)", "valence_spin_splitting_meV": 0, "valence_spin_splitting_coefficient_α_eV_Å": 0, "conduction_spin_splitting_meV": 0, "conduction_spin_splitting_coefficient_α_eV_Å": 0}, "structure": {"cell": {"a": 11.229, "b": 7.291, "c": 5.624, "beta": 101.8}, "sites": [["K", "4i", 0.3284, 0, 0.6699], ["Ti", "2a", 0, 0, 0], ["Br", "8j", 0.1009, 0.249, 0.7974], ["F", "4i", 0.1312, 0, 0.2562]], "relaxed_in": "r²SCAN+rVV10", "starting_structure": "a calculated one from the Alexandria database"}, "ground_state": {"method": "r²SCAN+rVV10", "program": "dft", "energy_above_hull_meV_per_atom": 40, "magnetic_order": "none"}, "notes_on_the_results": {"notes": ["Without the coupling, neither edge is a threefold level that lies clear of the other bands, so no split-off energy is given."]}, "run_times": {"this_property": ["r²SCAN single point, 2 runs (9 atoms): 5 s (48 k-points) and 21 s (192 k-points) on 4 vCPUs.", "r²SCAN single point with band energies, 2 runs (9 atoms, 48 k-points): 7 s (bands at 10 k-points) and 14 s (bands at 85 k-points) on 4 vCPUs.", "r²SCAN+SOC single point with band energies (9 atoms, 48 k-points, with a search for the band edges over many further k-points): 10 s on 16 vCPUs (Intel Xeon).", "Together these used 5.8 vCPU-minutes."]}}